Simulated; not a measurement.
{"material": "amorphous Ta₀.₉Sn₀.₁O₂.₄₅ on 4H-SiC", "family": "amorphous insulators on GaN and silicon carbide", "design": {"channel": "4H-SiC", "host": "Ta", "guest": "Sn", "share": 0.1, "nitrogen": 0}, "what": "one cell of amorphous Ta₀.₉Sn₀.₁O₂.₄₅", "formula": "Sn3Ta26O71", "method": "Quenched from the melt with the learned potential PET-MAD, which also gave the vibrations, and relaxed with its cell in r²SCAN (our DFT code). The gap with vibrations is from one snapshot, so its difference from the gap at rest is noisy. A gap is at Γ. It passes over one filled level for every 20 anions, and up to as many empty ones that are spread over fewer than ten atoms. The optical permittivity is from r²SCAN in VASP.", "check_against_measurements": {"summary": "Barriers for holes were compared with 18 photoemission values from three groups, mostly of simple oxides on GaN. A change of insulator within one group's values was 0.63 eV off, against 1.03 eV for predicting no change, but among the metal oxides alone it was hardly better than predicting no change. Barriers for electrons failed the same check (1.6 eV off, no better than no change), and oxynitrides, the interface's own dipole and the other properties are unchecked.", "properties": {"barrier for holes": {"bar": "missed, with an error in a change of 0.63 eV, where 0.5 was allowed and predicting no change gives 1.03", "least_change_taken_as_resolved": "0.65 eV"}}, "failed": {"barrier for electrons": "an error in a change of 1.63 eV, against a bar of 0.50 and 1.60 for predicting no change"}}, "known_limit": "Against 12 measured cases on GaN and SiC, ten of this method's conduction edges were within about 0.8 eV, as often high as low. MgO's was about 3 eV too low, and that of an oxide of Al and Ti 1.5 eV too high. So a change in the barrier for electrons between insulators was no better than predicting none.", "caveats": ["By our own rule, a cell is partly crystallised if its cations' strongest Bragg peak is over half a perfect crystal's. Glassy ones have 0.15 to 0.4 of it, and some lie between.", "The hybrid's gaps of these glasses can miss those of real films by about 2 eV either way. Silica's is 9.9 eV against a measured 8.9 (Afanas'ev and Stesmans, 2000), and MgO's barriers on GaN are 2.3 eV for holes and 0.1 for electrons, against a measured 1.2 and 2.8 (Supardan and colleagues, 2019)."], "quench_ps": 13.8, "partly_crystallised": false, "density_g_cm3": 6.458, "optical_permittivity_zz": 3.574, "gap_ev": {"r2scan": 3.85, "hse06": 4.948, "dielectric_dependent_pbe0": 6.006, "dielectric_dependent_pbe0_with_vibrations": 5.762}, "cations": {"Sn": {"anions_around": 5.333, "median_bond_angstrom": 1.998}, "Ta": {"anions_around": 5.538, "median_bond_angstrom": 1.937}}, "largest_force_left_ev_angstrom": 0.044, "structure_from_learned_potential": {"lattice_angstrom": [[11.714, 0.0, 0.0], [0.0, 11.714, 0.0], [0.0, 0.0, 11.714]], "sites_fractional": [["O", 0.7438, 0.7351, 0.7643], ["O", 0.2105, 0.1316, 0.0018], ["O", 0.0948, 0.6687, 0.0159], ["Sn", 0.3824, 0.6813, 0.658], ["Ta", 0.1851, 0.4663, 0.5623], ["O", 0.1597, 0.8965, 0.9372], ["O", 0.4646, 0.4772, 0.9738], ["Ta", 0.5768, 0.1679, 0.1281], ["O", 0.2965, 0.9838, 0.1681], ["O", 0.1031, 0.864, 0.2003], ["Ta", 0.2736, 0.8331, 0.2158], ["O", 0.2142, 0.1628, 0.7435], ["O", 0.1895, 0.3004, 0.5206], ["Ta", 0.2627, 0.1424, 0.1517], ["O", 0.876, 0.0006, 0.593], ["O", 0.575, 0.2626, 0.5296], ["O", 0.7464, 0.1668, 0.7053], ["O", 0.7666, 0.0921, 0.4189], ["O", 0.4166, 0.1745, 0.1703], ["O", 0.958, 0.2397, 0.3948], ["Ta", 0.1918, 0.7449, 0.8888], ["Ta", 0.7342, 0.9737, 0.0262], ["O", 0.9186, 0.8924, 0.7883], ["O", 0.8998, 0.7105, 0.6008], ["O", 0.8916, 0.6493, 0.9001], ["O", 0.2988, 0.5368, 0.6507], ["O", 0.2637, 0.7768, 0.5559], ["O", 0.0638, 0.8586, 0.5258], ["Ta", 0.3968, 0.6127, 0.0357], ["O", 0.2783, 0.4714, 0.4275], ["Ta", 0.9512, 0.8688, 0.2393], ["O", 0.852, 0.5609, 0.4008], ["Ta", 0.1158, 0.244, 0.6512], ["O", 0.3159, 0.7916, 0.7815], ["Sn", 0.3963, 0.5618, 0.3556], ["Ta", 0.1331, 0.7388, 0.4371], ["Ta", 0.6149, 0.7188, 0.8593], ["O", 0.7447, 0.1952, 0.121], ["O", 0.2283, 0.692, 0.3129], ["Ta", 0.8238, 0.7081, 0.4577], ["O", 0.5189, 0.0839, 0.704], ["O", 0.5446, 0.9467, 0.4319], ["Ta", 0.1834, 0.9565, 0.568], ["Ta", 0.1725, 0.0462, 0.8646], ["Ta", 0.0759, 0.278, 0.2544], ["Ta", 0.9117, 0.4113, 0.4274], ["O", 0.663, 0.5612, 0.9038], ["O", 0.3009, 0.755, 0.081], ["O", 0.5166, 0.7048, 0.0008], ["O", 0.9637, 0.9916, 0.3537], ["O", 0.864, 0.9547, 0.1312], ["O", 0.6498, 0.0054, 0.2086], ["O", 0.3393, 0.0098, 0.8419], ["O", 0.4001, 0.5652, 0.1906], ["O", 0.7635, 0.3788, 0.2679], ["O", 0.5812, 0.3361, 0.783], ["O", 0.9851, 0.7479, 0.3589], ["Ta", 0.825, 0.3363, 0.1253], ["Ta", 0.9078, 0.7431, 0.7599], ["O", 0.2056, 0.3062, 0.1676], ["O", 0.8953, 0.7323, 0.1519], ["Ta", 0.6363, 0.3372, 0.3904], ["O", 0.1044, 0.0895, 0.5209], ["O", 0.3486, 0.9836, 0.5758], ["O", 0.5948, 0.2222, 0.2919], ["O", 0.1103, 0.6079, 0.5177], ["O", 0.473, 0.8251, 0.6141], ["O", 0.7521, 0.3761, 0.987], ["O", 0.9184, 0.4797, 0.0967], ["O", 0.6804, 0.7007, 0.4943], ["O", 0.5364, 0.4572, 0.3753], ["O", 0.0041, 0.4294, 0.5477], ["O", 0.5434, 0.8702, 0.823], ["O", 0.1503, 0.9532, 0.7194], ["O", 0.7873, 0.8471, 0.3511], ["O", 0.4322, 0.6796, 0.4714], ["O", 0.96, 0.193, 0.6403], ["O", 0.4178, 0.8165, 0.295], ["Ta", 0.4343, 0.9429, 0.737], ["Ta", 0.6036, 0.2138, 0.6787], ["O", 0.5868, 0.0527, 0.0159], ["O", 0.7693, 0.3558, 0.4865], ["O", 0.2479, 0.9, 0.3959], ["O", 0.9672, 0.2558, 0.141], ["Ta", 0.6044, 0.4141, 0.9251], ["O", 0.5584, 0.2915, 0.0325], ["Ta", 0.4038, 0.8526, 0.4575], ["Ta", 0.6832, 0.9729, 0.3576], ["O", 0.2859, 0.6115, 0.9174], ["Sn", 0.8846, 0.0637, 0.7547], ["O", 0.0216, 0.0995, 0.8501], ["O", 0.7059, 0.8297, 0.9781], ["O", 0.7935, 0.0461, 0.9017], ["O", 0.0771, 0.7114, 0.7851], ["Ta", 0.9351, 0.0906, 0.4754], ["O", 0.136, 0.3895, 0.7101], ["O", 0.1502, 0.1313, 0.2732], ["O", 0.5122, 0.6455, 0.7609], ["Ta", 0.9475, 0.628, 0.0454], ["O", 0.0313, 0.4236, 0.3104]]}, "structure_after_r2scan": {"lattice_angstrom": [[11.883, 0.089, -0.126], [0.089, 11.783, -0.089], [-0.126, -0.089, 11.382]], "sites_fractional": [["O", 0.7395, 0.7397, 0.7754], ["O", 0.2151, 0.1313, 0.9817], ["O", 0.0835, 0.6562, 0.0317], ["Sn", 0.3802, 0.6889, 0.6655], ["Ta", 0.2028, 0.4615, 0.5475], ["O", 0.1545, 0.8936, 0.9417], ["O", 0.4715, 0.4823, 0.9704], ["Ta", 0.5762, 0.1857, 0.1338], ["O", 0.2985, 0.983, 0.1579], ["O", 0.0953, 0.8666, 0.1978], ["Ta", 0.2634, 0.8401, 0.2152], ["O", 0.1921, 0.1209, 0.679], ["O", 0.1694, 0.2902, 0.4415], ["Ta", 0.2621, 0.1411, 0.136], ["O", 0.8758, 0.9933, 0.5963], ["O", 0.5766, 0.2761, 0.5359], ["O", 0.7588, 0.1752, 0.702], ["O", 0.7544, 0.0862, 0.4231], ["O", 0.4164, 0.1761, 0.154], ["O", 0.9477, 0.2356, 0.4038], ["Ta", 0.1838, 0.7306, 0.9068], ["Ta", 0.7288, 0.9946, 0.0281], ["O", 0.915, 0.8925, 0.8058], ["O", 0.9018, 0.7255, 0.6018], ["O", 0.8872, 0.6361, 0.8987], ["O", 0.3011, 0.5435, 0.6429], ["O", 0.262, 0.7865, 0.5498], ["O", 0.0729, 0.8758, 0.5064], ["Ta", 0.3941, 0.6075, 0.0358], ["O", 0.2983, 0.4659, 0.4174], ["Ta", 0.9443, 0.8657, 0.233], ["O", 0.8517, 0.5554, 0.4252], ["Ta", 0.1087, 0.2312, 0.5897], ["O", 0.2972, 0.7613, 0.7981], ["Sn", 0.416, 0.5641, 0.361], ["Ta", 0.1188, 0.733, 0.4475], ["Ta", 0.6107, 0.7302, 0.8714], ["O", 0.7508, 0.1853, 0.1266], ["O", 0.2087, 0.7087, 0.3195], ["Ta", 0.8196, 0.7095, 0.4583], ["O", 0.5323, 0.1036, 0.7141], ["O", 0.541, 0.9406, 0.4282], ["Ta", 0.1903, 0.9719, 0.567], ["Ta", 0.1682, 0.0238, 0.8509], ["Ta", 0.0996, 0.2779, 0.2776], ["Ta", 0.9142, 0.4056, 0.4397], ["O", 0.6695, 0.5763, 0.9343], ["O", 0.2864, 0.7532, 0.0782], ["O", 0.503, 0.7117, 0.0042], ["O", 0.9464, 0.9867, 0.3481], ["O", 0.8597, 0.9587, 0.1282], ["O", 0.6392, 0.0088, 0.2018], ["O", 0.3357, 0.0092, 0.8265], ["O", 0.397, 0.5618, 0.1938], ["O", 0.7754, 0.3692, 0.2831], ["O", 0.5983, 0.3518, 0.7931], ["O", 0.9747, 0.7442, 0.3602], ["Ta", 0.8357, 0.3232, 0.1334], ["Ta", 0.902, 0.745, 0.7693], ["O", 0.2176, 0.3057, 0.1803], ["O", 0.8809, 0.7332, 0.1478], ["Ta", 0.6477, 0.3419, 0.3979], ["O", 0.0954, 0.0871, 0.4877], ["O", 0.355, 0.9938, 0.5765], ["O", 0.5975, 0.2224, 0.3032], ["O", 0.1083, 0.5955, 0.5246], ["O", 0.4654, 0.8325, 0.6229], ["O", 0.7672, 0.3637, 0.9826], ["O", 0.9061, 0.4767, 0.1109], ["O", 0.6796, 0.7094, 0.4988], ["O", 0.5561, 0.4686, 0.3785], ["O", 0.0224, 0.4002, 0.5625], ["O", 0.5378, 0.8775, 0.828], ["O", 0.1467, 0.923, 0.7141], ["O", 0.7775, 0.8431, 0.344], ["O", 0.4346, 0.6807, 0.4824], ["O", 0.9624, 0.1849, 0.6316], ["O", 0.407, 0.7985, 0.2934], ["Ta", 0.4496, 0.9674, 0.7307], ["Ta", 0.6185, 0.23, 0.686], ["O", 0.5882, 0.0845, 0.0041], ["O", 0.7742, 0.3533, 0.5056], ["O", 0.2662, 0.9273, 0.3904], ["O", 0.9772, 0.2587, 0.1559], ["Ta", 0.6224, 0.4275, 0.941], ["O", 0.5787, 0.3307, 0.0754], ["Ta", 0.4007, 0.8552, 0.4556], ["Ta", 0.675, 0.9677, 0.3526], ["O", 0.27, 0.589, 0.9328], ["Sn", 0.8871, 0.0624, 0.7578], ["O", 0.0269, 0.096, 0.8469], ["O", 0.6926, 0.8498, 0.9852], ["O", 0.7929, 0.0579, 0.9003], ["O", 0.0653, 0.7065, 0.799], ["Ta", 0.9184, 0.0863, 0.4721], ["O", 0.2064, 0.3433, 0.6604], ["O", 0.1434, 0.1221, 0.2489], ["O", 0.5161, 0.6523, 0.7644], ["Ta", 0.9371, 0.6182, 0.0513], ["O", 0.0208, 0.4217, 0.3189]]}, "run_times": ["r²SCAN and HSE06 on the channel's crystal in our DFT code (8 atoms): 8 s on 16 vCPUs (Intel Xeon).", "melt, quench and vibrations of the glass with PET-MAD, 6 runs (100 atoms): 911 to 2,819 s each on 4 vCPUs (AMD EPYC, Intel Xeon).", "r²SCAN relaxation of the glass in our DFT code, 6 runs (100 atoms): 251 to 577 s each on 16 vCPUs (Intel Xeon).", "levels of the glass in our DFT code, once with HSE06 and twice with dielectric-dependent PBE0, 6 runs (100 atoms): 369 to 763 s each on 16 vCPUs (Intel Xeon).", "melt and quench of the insulator on the channel with PET-MAD, 10 runs (273 atoms): 1,019 to 1,316 s each on 16 vCPUs (AMD EPYC).", "r²SCAN relaxation of the stack in our DFT code, 10 runs (369 atoms): 295 to 936 s each on 16 vCPUs (Intel Xeon)."]}